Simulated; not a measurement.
{"formula": "Ti4InC2Bi", "space_group": "P-6m2", "property": "relaxed structure and formation energy", "method": {"name": "r²SCAN", "program": "dft", "known_error": "On alloys and other crystals with few anions or none in our tests, it missed measured formation enthalpies by 0.05 eV per atom and volumes by 1.5% on average. Its competing phases and elements may have used any of our builds. Put on one zero, their energies agreed within 0.13 meV per atom in nine of ten, but about one magnetic run in fifty ended in another state."}, "notes": ["A learned potential took the relaxation's first steps, and DFT finished it. No distortion of lower symmetry was looked for, except any that an order of spins or orbitals brings, so the crystal may be unstable against one.", "The values with spin–orbit coupling rest on a further run, with no atom moved. All the others leave it out.", "The hull is built from a list of measured and predicted phases of these elements, in the same method. Most of those were relaxed by a learned potential and then loosely by DFT, which in a few left the potential's cell as it was.", "In our tests the cohesive energies of 22 transition metals missed by 0.4 eV per atom on average, and a compound carries its elements' errors in proportion.", "Without spin–orbit coupling, which lowers free atoms of Tl, Pb, Bi and Po, the cohesive energy is too high.", "The states at the Fermi level are averaged over about 0.1 eV.", "A label such as Ti1 counts that element's sites, in the structure's order.", "Our list of phases has no other structure of this formula, so none was compared."], "structure": {"cell": {"a": 3.207, "c": 13.897}, "sites": [["Ti", "2g", 0, 0, 0.3282], ["Ti", "2h", "1/3", "2/3", 0.1729], ["In", "1a", 0, 0, 0], ["C", "2i", "2/3", "1/3", 0.2513], ["Bi", "1d", "1/3", "2/3", 0.5]], "relaxed_in": "r²SCAN", "before_relaxation": {"source": "a calculated one from the Open Quantum Materials Database", "space_group": "P-6m2", "cell": {"a": 3.219, "c": 13.919}, "sites": [["Ti", "2g", 0, 0, 0.3278], ["Ti", "2h", "1/3", "2/3", 0.1728], ["In", "1a", 0, 0, 0], ["C", "2i", "2/3", "1/3", 0.2505], ["Bi", "1d", "1/3", "2/3", 0.5]]}}, "values": {"formation_energy_eV_per_atom": -0.684, "energy_above_hull_meV_per_atom": 49, "cohesive_energy_eV_per_atom": 5.52, "band_gap_eV": 0.0, "states_at_fermi_level_per_eV_per_atom": 0.39, "unenhanced_sommerfeld_coefficient_mJ_per_K2_per_mol_of_atoms": 0.91, "density_g_per_cm3": 7.24, "volume_Å3_per_atom": 15.47, "magnetic_order": "none", "formation_energy_with_spin_orbit_eV_per_atom": -0.676, "band_gap_with_spin_orbit_eV": 0.0, "states_at_fermi_level_with_spin_orbit_per_eV_per_atom": 0.39, "dimensions_of_bonding": 3, "is_polar": false, "nearest_neighbours_Å": {"Ti–C": 2.14, "Ti–Bi": 3.02, "Ti–In": 3.03}, "neighbours": {"Ti1": "3 C at 2.14 Å, 9 Ti (3 at 2.84 and 6 at 3.21 Å) and 3 Bi at 3.02 Å", "Ti2": "3 C at 2.15 Å, 9 Ti (3 at 2.84 and 6 at 3.21 Å) and 3 In at 3.03 Å", "In": "6 Ti at 3.03 Å and 6 In at 3.21 Å [anticuboctahedron]", "C": "6 Ti (3 at 2.14 and 3 at 2.15 Å) [CTi₆ octahedron, angles 83 to 97°]", "Bi": "6 Ti at 3.02 Å and 6 Bi at 3.21 Å [anticuboctahedron]"}, "lowest_mixture_of_other_formulas": [{"formula": "Ti2CBi", "space_group": "P2_1/m", "share_of_atoms": 0.5, "formation_energy_eV_per_atom": -0.673, "structure_is_by_analogy": true}, {"formula": "Ti2InC", "space_group": "P6_3/mmc", "share_of_atoms": 0.5, "formation_energy_eV_per_atom": -0.794, "structure_is_from": "the Materials Project"}], "energy_above_that_mixture_meV_per_atom": 49}, "notes_on_the_results": {"notes": ["Through its 3 C, each Ti shares edges with 3 Ti, and corners with 9 Ti (Ti–C–Ti 97 to 180°). That count leaves out In and Bi.", "The formation energy is relative to ω-Ti (lower in r²SCAN than its usual form), tetragonal In, graphite and rhombohedral Bi.", "No lower state came from starting with parallel or opposed spins."]}, "run_times": {"relaxation_and_ground_state": ["The learned potential PET-MAD, first guess at the structure, which DFT may not use (8 atoms): 12 s on 4 vCPUs (AMD EPYC).", "r²SCAN single point, 10 runs (8 atoms): from 8 s (363 k-points, light settings) to 21 s (363 k-points, spin-polarised, light settings) on 4 vCPUs (AMD EPYC), summing to 2.5 min.", "r²SCAN single point, 2 runs (16 atoms, 288 k-points, spin-polarised, light settings): 15 to 16 s each on 16 vCPUs (AMD EPYC).", "r²SCAN relaxation (8 atoms, 432 k-points, 5 steps): 20 s on 4 vCPUs (AMD EPYC).", "r²SCAN single point with band energies (8 atoms, 432 k-points, bands at 150 k-points): 31 s on 4 vCPUs (AMD EPYC).", "r²SCAN single point with density of states (8 atoms, 243 k-points, 1,944-point k-mesh for the density of states): 25 s on 4 vCPUs (AMD EPYC).", "r²SCAN+SOC single point with density of states (8 atoms, 243 k-points, 1,944-point k-mesh for the density of states): 24 s on 16 vCPUs (AMD EPYC).", "Together these used 31 vCPU-minutes."]}}